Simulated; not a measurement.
{"formula": "Y3RhGe3", "space_group": "C2/m", "property": "orbital make-up of the electronic states", "method": {"name": "r²SCAN, with Löwdin's projections of the states", "program": "our DFT code", "known_error": "In our tests on 61 crystals, our DFT code and VASP agreed within 0.05 eV on a centre and 1 point on a share nine times in ten, but another choice of orbitals often changes a share by 10 to 60% of itself, and typically moves a centre by 0.1 eV, or by 0.3 for an early metal's d and 0.7 for a metal's p."}, "notes": ["Our DFT code projects the states on free atoms' orbitals, made orthogonal by Löwdin's method, and our own script averages over energy, so counts and shares are approximate.", "A shell's centre is the mean energy of the middle 80% of its filled states, over all its element's atoms, and its marks are the means around their 10% and 90% points. Its count includes its share of the bonds, so a formally empty shell has one too.", "Energies are from the Fermi level, and states are counted down to −12 eV, or −17 for Y 4d, Ge 4s and Ge 4p. A shell may have gaps between its marks, so its centre is a mean and needn't be a level. Weight in a distant band can pull a mark far out, and the centre too.", "Densities of states are of both spins, and are converged to about 5%, except beside narrow peaks and in dips. Those at the Fermi level are averaged over about 0.1 eV, so beside a steep edge they take in its tail.", "The rest of the states lies in shells that aren't named, such as most elements' outer s, or in no orbital, as between the atoms. Most metals' empty p shells aren't projected on, so their neighbours' counts and shares take in part of that weight.", "The d shell of Y is wide enough to take in part of the neighbours' states, so its weight in the filled states and at the Fermi level can be too high."], "values": {"filled_shells": {"Y 4d": {"electrons_per_atom": 2.1, "centre_eV": -2.19, "lower_mark_eV": -7.2, "upper_mark_eV": -0.3}, "Rh 4d": {"electrons_per_atom": 8.4, "centre_eV": -2.69, "lower_mark_eV": -4.3, "upper_mark_eV": -1.1}, "Ge 4s": {"electrons_per_atom": 1.3, "centre_eV": -8.8, "lower_mark_eV": -10.3, "upper_mark_eV": -5.4}, "Ge 4p": {"electrons_per_atom": 3.0, "centre_eV": -2.76, "lower_mark_eV": -5.3, "upper_mark_eV": -0.9}}, "states_at_the_fermi_level_per_eV_per_atom": 0.45, "mean_states_per_eV_per_atom_in_ranges_from_the_fermi_level": {"−1.5 to 0 eV": 0.57, "−0.3 to 0 eV": 0.56, "0 to 0.3 eV": 0.43, "0 to 1.5 eV": 0.45}, "shares_at_the_fermi_level_percent": {"Y 4d": 51, "Ge 4p": 24, "Rh 4d": 19, "Ge 4s": 1, "the rest": 4}, "states_at_the_fermi_level_per_eV_per_atom_of_its_element": {"Y 4d": 0.54, "Rh 4d": 0.61, "Ge 4s": 0.012, "Ge 4p": 0.25}}, "structure": {"cell": {"a": 10.745, "b": 4.258, "c": 13.832, "beta": 110.21}, "sites": [["Y", "4i", 0.0277, 0, 0.3801], ["Y", "4i", 0.0989, 0, 0.9208], ["Y", "4i", 0.2401, 0, 0.2291], ["Rh", "4i", 0.2563, 0, 0.5862], ["Ge", "4i", 0.3673, 0, 0.4516], ["Ge", "4i", 0.3739, 0, 0.9232], ["Ge", "4i", 0.4606, 0, 0.7618]], "relaxed_in": "r²SCAN", "starting_structure": "a calculated one from the Alexandria database"}, "ground_state": {"method": "r²SCAN", "program": "our DFT code", "energy_above_hull_meV_per_atom": 2, "magnetic_order": "none"}, "notes_on_the_results": {"notes": ["Within 1.5 eV of the Fermi level the density of states, per eV and atom and averaged over about 0.1 eV, is highest (0.82) at −0.35 eV. It stays above half of that from −0.58 to +0.42 eV. Within 1.5 eV of the Fermi level it is lowest (0.34) at −0.65 eV."]}, "run_times": {"this_property": ["Our DFT code, r²SCAN single point with density of states (14 atoms, 9×9×9 k-mesh, 17×17×17 k-mesh for the density of states): 4.0 min on 16 vCPUs (AMD EPYC)."]}}